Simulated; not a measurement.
{"step": "Al(C2H5)2* + NiCl2* → Al(C2H5)2Cl* + NiCl*", "face": "NiAl(110)", "about": "Part of a network of reactions for the thermal atomic layer deposition of NiAl on itself. The slab was cut from the crystal at rev-vdW-DF2's lattice (a = 2.881 Å), and is 6.2 Å thick, with its lowest 50% of atoms held and Al and Ni outermost. In rev-vdW-DF2 it had the lowest surface energy of 8 endings of 5 low-index faces that aren't polar, each in its smallest cell, at chemical potentials midway between those of the film's equilibria with its two neighbouring solids. In rev-vdW-DF2's tests of this slab with Cl, CO and an adatom, a finer k-mesh than the energies' moved an energy of adsorption by up to 0.02 eV (1.2%), a wider cell (where the site was the same) by 0.01 eV (1.1%), and more held layers by 0.04 eV (2.9%), where the percentages are of those energies' mean size.", "method": "Plane-wave PAW DFT in our DFT code. rev-vdW-DF2 made the structures and vibrations, from starts that learned potentials proposed, and r²SCAN+rVV10, optB88-vdW and RPBE are single points on those structures. optB88-vdW is close kin to rev-vdW-DF2, so their agreement shows little, and RPBE has no dispersion, so it binds large fragments too weakly. A star marks what is adsorbed. Each fragment is alone in its cell on a clean face, where a film that grows is crowded and rough. Energies are electronic, with no zero-point energy unless they say so. The slab is Al32Ni32, with its lowest 32 atoms held, in a cell of 0.94 nm² by 25 Å, with a dipole correction. Its k-mesh is 2×2 shifted for structures and 3×3 for energies, which are extrapolated from a Gaussian smearing of 0.2 eV. Each energy had a search for lower electronic states. rev-vdW-DF2's also tested for a magnet, and the other methods have spin only where it found one. Wavenumbers are with the slab held still, so by the reduced mass the stretch of a bond to one of its atoms is too low, by up to about half where that atom is much the lighter. Reactants and products are each at their lowest found, and apart, from runs that aren't among those timed here. For a metal complex that any cycle doses, a whole silane, H2, O2, O3 and N2O, that is only among the forms in which it lands from the gas. Atoms count as bonded within 1.22 times the sum of their covalent radii plus 0.1 Å, and hollows of different stacking aren't told apart.", "search": "The learned potential PET-MAD began 18 scans and 40 guesses with the bonds half made, and refined the lowest, which it also tried at 24 other places. Another learned potential climbed from 32 copies of the lowest tops. DFT tried 4 of the lowest paths, and a lower one may exist. Moves between sites and conformers are taken to be faster than the step. One calculator jumped between all these structures, which is the likely cause of any warning on its trajectory's energy.", "known_errors": ["Against 15 barriers of small molecules on Ru, Rh, Ir and NiAl, derived from measurements (three are those of functionals that match molecular beams, one of them RPBE), the mean absolute error was 0.41 eV (46% of the mean size) in rev-vdW-DF2, 0.50 (55%) in r²SCAN+rVV10, 0.35 (39%) in optB88-vdW and 0.16 (18%) in RPBE. On average rev-vdW-DF2 put the 7 from the gas 0.56 eV (77%) too low, the 5 splittings on the surface 0.29 eV (31%) too low and the 3 recombinations 0.28 eV (22%) too high. In rev-vdW-DF2, 29 differences between them of over 0.2 eV (0.87 on average) were 58% off, and 86% had the right sign. So rev-vdW-DF2 missed our pass mark (0.2 eV and 25%, with differences under 50% off and 85% right in sign). RPBE met it. Trends between faces are barely tested. No measured case had a halogen, a precursor or a large ligand, or was on Mo or a silicide.", "In all 26 whole reactions that were checked against tabulated enthalpies (of metal halides, carbonyls and RuO₄), all four methods put the way from the gaseous precursor to the film too far uphill, by a mean 1.6 to 1.9 eV a molecule (47% to 57% of the mean size). Their spread doesn't show this error, and how it's shared among the steps is unknown.", "A random 162 steps were searched again on PET-MAD alone, about three times as hard and from another seed. In rev-vdW-DF2 its top was over 0.1 eV lower (about 14% of a typical barrier) in 24, and that much higher in 11. Only 10 of the lower ones were converged saddles that lead to the products, and those were at most 0.5 eV lower.", "As a test of the program alone, VASP made r²SCAN+rVV10 single points on the same structures for 1099 steps of smaller fragments without spin. Its barriers differed from our DFT code's by a mean 0.004 eV (0.6% of their mean size), and by at most 0.03."], "outcome": "The top is a saddle that was converged on DFT's forces, with a negative curvature along its mode. DFT relaxations from its two sides gave the structures before and after it. Those could stop at 0.05 eV/Å, so either may be a shelf and no true minimum. It's the highest point of a path of several stages, not all of which DFT followed.", "top_above_the_reactants_eV": {"r²SCAN+rVV10": 0.41, "optB88-vdW": 0.16, "RPBE": 0.53}, "reaction_energy_eV": {"rev-vdW-DF2": -0.03, "r²SCAN+rVV10": 0.06, "optB88-vdW": -0.11, "RPBE": 0.01, "range": "0.17 eV, of values near zero (0.17 eV without RPBE)", "signs": "differ"}, "rates": {"about": "By transition-state theory, at kT/h over the highest in free energy of the top and the two sides, with no tunnelling, diffusion or count of equivalent paths. Where two fragments meet, a constant is per site, and is to be multiplied by both coverages. The adsorbate's atoms vibrate harmonically on a rigid slab, with imaginary modes and those under 50 cm⁻¹ raised to that, which understates the entropy of what is loosely bound.", "°C": [200, 300, 400], "forward": {"rev-vdW-DF2_zero_point_change_to_the_top_eV": -0.01, "rev-vdW-DF2_prefactor_over_the_top_at_300_°C_per_s": "4.8e+11", "log10_rate_constant_per_s": {"rev-vdW-DF2": [9.1, 9.5, 9.9], "r²SCAN+rVV10": [7.5, 8.2, 8.7], "optB88-vdW": [10.1, 10.3, 10.5], "RPBE": [6.1, 7.1, 7.8], "range": [4.0, 3.2, 2.7], "range_without_RPBE": [2.6, 2.1, 1.8]}}, "backward": {"rev-vdW-DF2_zero_point_change_to_the_top_eV": -0.02, "rev-vdW-DF2_prefactor_over_the_top_at_300_°C_per_s": "1.8e+12", "log10_rate_constant_per_s": {"rev-vdW-DF2": [9.4, 9.9, 10.3], "r²SCAN+rVV10": [8.8, 9.4, 9.8], "optB88-vdW": [9.5, 10.0, 10.3], "RPBE": [6.9, 7.8, 8.5], "range": [2.6, 2.2, 1.8], "range_without_RPBE": [0.7, 0.6, 0.5]}}}, "in_rev-vdW-DF2": {"apart": {"Al(C2H5)2*": "Al to 2 Al and 2 Ni", "NiCl2*": "Ni to 2 Al and 2 Ni; Cl to 1 Al (×2)", "Al(C2H5)2Cl*": "Al to 2 Al and 1 Ni; Cl to 1 Al", "NiCl*": "Ni to 2 Al and 2 Ni; Cl to 1 Al"}, "along_the_path": {"before": {"eV_against_the_top_on_the_structures_mesh": -0.35, "parting_Ni16–Cl17_Å": 2.4, "forming_Al1–Cl17_Å": 2.44, "bonded": "Al to 2 Al and 1 Ni; Ni to 2 Al and 2 Ni; Cl to 1 Al (×2)"}, "top": {"eV_against_the_top_on_the_structures_mesh": 0.0, "parting_Ni16–Cl17_Å": 3.89, "forming_Al1–Cl17_Å": 2.35, "bonded": "Al to 1 Ni; Ni to 2 Al and 2 Ni; Cl to 1 Ni; Cl to 1 Al"}, "after": {"eV_against_the_top_on_the_structures_mesh": -0.11, "parting_Ni16–Cl17_Å": 4.55, "forming_Al1–Cl17_Å": 2.34, "bonded": "Al to 1 Al and 1 Ni; Ni to 2 Al and 2 Ni; Cl to 1 Ni; Cl to 1 Al"}}, "at_the_top": {"bonds_to_the_slab_Å": {"Al1–Ni(s)": [2.49], "Ni16–Ni(s)": [2.29, 2.46], "Ni16–Al(s)": [2.34, 2.64], "Cl17–Ni(s)": [2.6], "Cl18–Al(s)": [2.49]}, "own_bonds_Å": {"Al1–C2": 2.0, "C2–C5": 1.53, "Al1–C9": 2.0, "C9–C12": 1.53, "Al1–Cl17": 2.35, "Ni16–Cl18": 2.23}, "bader_charge_e": -1.04, "bader_charges_e": {"Al1": 2.11, "C2": -0.64, "C5": 0.02, "C9": -0.65, "C12": 0.03, "Ni16": -0.3, "Cl17": -0.76, "Cl18": -0.65}, "work_function_eV": {"clean": 4.89, "with_it": 4.96}, "d_band_centre_of_the_bonded_atoms_when_clean_eV": -1.53, "largest_move_of_a_slab_atom_Å": 0.23, "wavenumbers_cm-1": "20i 36 48 69 74 82 84 91 100 105 121 132 134 138 168 199 206 212 248 254 258 320 507 542 587 611 866 890 919 931 973 992 1139 1152 1191 1206 1356 1360 1381 1389 1424 1433 1441 1444 2871 2875 2878 2879 2910 2916 2940 2941 2978 2990", "structure_Å": "Al1 0.00 0.00 2.31; C2 -0.45 1.74 3.18; H3 -1.20 2.35 2.64; H4 -0.94 1.46 4.13; C5 0.81 2.58 3.47; H6 0.57 3.53 3.98; H7 1.35 2.84 2.54; H8 1.52 2.03 4.11; C9 1.38 -1.03 3.32; H10 2.40 -0.78 2.95; H11 1.32 -0.56 4.32; C12 1.24 -2.55 3.47; H13 1.39 -3.08 2.51; H14 1.99 -2.97 4.17; H15 0.24 -2.84 3.84; Ni16 -4.13 1.79 1.50; Cl17 -1.95 -1.31 2.39; Cl18 -4.15 3.80 2.45; Ni(s) 0.11 0.23 -0.17; Al(s) -2.46 0.31 0.08; Al(s) -5.73 2.55 -0.03; Ni(s) -4.94 0.13 -0.13; Ni(s) -3.04 2.71 -0.29; Ni(s) -1.56 -2.09 -0.05; Al(s) -4.04 4.91 0.23"}}, "run_times": ["a search for a fragment's poses with the learned potential PET-MAD (79 atoms): 644 s on 16 vCPUs (AMD EPYC).", "a search for a step's saddles with the learned potential PET-MAD (82 atoms): 1,785 s on 16 vCPUs (Intel Xeon).", "rev-vdW-DF2 search for a saddle and its ends in our DFT code, with the learned potential PET-MAD choosing the steps, 2 runs (82 atoms): 252 to 1,611 s each on 16 vCPUs (AMD EPYC, Intel Xeon).", "rev-vdW-DF2 relaxation of a slab in our DFT code (64 atoms): 23 s on 16 vCPUs (AMD EPYC).", "rev-vdW-DF2 single point on a slab in our DFT code, with a search for lower electronic states, 3 runs (64 to 82 atoms): 12 to 166 s each on 16 vCPUs (AMD EPYC).", "r²SCAN+rVV10 single point on a slab in our DFT code, with a search for lower electronic states, 2 runs (64 to 82 atoms): 68 to 219 s each on 16 vCPUs (AMD EPYC, Intel Xeon).", "optB88-vdW single point on a slab in our DFT code, with a search for lower electronic states, 2 runs (64 to 82 atoms): 25 to 39 s each on 16 vCPUs (AMD EPYC).", "RPBE single point on a slab in our DFT code, with a search for lower electronic states, 2 runs (64 to 82 atoms): 17 to 31 s each on 16 vCPUs (AMD EPYC).", "searches for saddles and their ends with a learned potential, and not DFT (82 atoms): 23 s on one shared H100.", "rev-vdW-DF2 force constants of an adsorbate by finite differences in our DFT code, 3 runs (82 atoms): 361 to 477 s each on 16 vCPUs (AMD EPYC, Intel Xeon)."]}